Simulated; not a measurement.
{"material": "amorphous Ge₃₈S₃₈Te₂₄", "nominal_atomic_percent": {"Ge": 38.0, "S": 38.0, "Te": 24.0}, "how_its_cells_were_made": "A learned potential (a NEP) cooled 6 melts of about 100 atoms (starting temperature 1200 K) at 0.7 K/ps, under 0.3 GPa, and another, PET-MAD, annealed them. VASP, in r²SCAN+rVV10 without spin, then relaxed each glass's atoms and volume at 0 K. The melts were cooled under a load, which was chosen to bring six trial glasses near their measured densities. So fast a quench leaves more disorder than a real glass has, and the composition may really crystallise or unmix.", "cell": "Number 3 of 6. One cell's values scatter about the glass's.", "atoms_in_the_cell": {"Ge": 38, "S": 38, "Te": 24}, "structure": {"method": "A learned potential's quench, last relaxed in r²SCAN+rVV10 by our DFT code.", "cubic_cell_side_angstrom": 14.201, "positions_angstrom": {"Ge": [[13.88, 6.63, 4.55], [0.13, 4.94, 8.77], [12.22, 2.51, 8.23], [0.66, 13.81, 9.02], [11.72, 12.21, 9.99], [9.4, 2.03, 3.54], [1.2, 3.69, 12.63], [7.46, 2.66, 11.5], [3.21, 11.74, 11.65], [7.19, 10.37, 2.1], [3.51, 9.09, 9.34], [1.25, 9.57, 4.69], [8.36, 4.97, 13.47], [1.27, 3.05, 7.41], [2.06, 6.73, 11.57], [9.81, 5.82, 8.17], [4.16, 12.6, 8.53], [4.56, 9.38, 14.07], [13.17, 12.46, 3.84], [3.86, 0.74, 1.62], [10.88, 13.86, 6.52], [4.14, 1.28, 6.41], [1.93, 5.62, 5.12], [10.26, 8.6, 10.85], [7.76, 5.78, 10.03], [8.26, 8.33, 1.18], [1.76, 5.51, 1.47], [5.87, 1.8, 3.47], [9.41, 0.45, 9.96], [2.6, 8.14, 7.28], [1.54, 7.31, 13.99], [7.63, 7.42, 13.24], [3.21, 12.6, 5.3], [9.99, 10.02, 4.11], [13.1, 6.73, 12.26], [10.43, 10.8, 1.78], [2.06, 0.24, 13.55], [9.7, 5.79, 3.03]], "S": [[5.1, 10.93, 12.53], [7.67, 6.63, 2.58], [1.47, 12.39, 12.89], [14.0, 1.16, 7.26], [3.93, 13.55, 10.54], [0.33, 8.39, 3.11], [2.36, 9.36, 0.09], [9.41, 3.71, 11.87], [2.28, 4.56, 10.9], [5.45, 13.79, 7.16], [0.16, 7.46, 10.56], [3.22, 2.15, 8.22], [5.37, 7.32, 13.75], [4.27, 0.52, 13.61], [1.59, 3.4, 5.21], [2.0, 10.38, 10.38], [13.41, 4.62, 13.03], [1.68, 0.29, 1.55], [4.98, 10.28, 1.89], [4.01, 7.44, 10.74], [13.36, 12.02, 8.55], [10.95, 6.62, 11.72], [8.05, 8.78, 11.49], [0.84, 1.51, 12.18], [7.62, 2.46, 2.27], [10.44, 8.75, 0.84], [2.55, 3.82, 0.16], [2.99, 5.95, 7.12], [4.18, 2.77, 2.4], [7.7, 0.43, 11.4], [13.59, 8.02, 13.98], [5.36, 13.86, 2.9], [9.83, 4.05, 4.53], [2.6, 0.6, 4.99], [2.16, 12.38, 7.54], [1.19, 11.79, 4.06], [5.82, 2.54, 5.57], [13.12, 3.38, 10.06]], "Te": [[9.43, 12.33, 8.62], [3.77, 9.26, 5.28], [11.4, 1.38, 1.96], [6.63, 7.23, 8.11], [8.48, 12.25, 0.88], [0.13, 8.88, 6.94], [3.63, 6.11, 3.12], [8.79, 14.11, 4.87], [7.93, 5.66, 6.26], [12.81, 11.7, 1.39], [11.05, 7.62, 4.42], [13.72, 4.85, 2.53], [6.69, 3.45, 9.16], [9.47, 2.44, 8.29], [12.18, 4.86, 6.88], [6.12, 3.62, 13.46], [10.51, 4.81, 0.79], [7.5, 10.44, 4.69], [11.71, 0.34, 11.14], [10.49, 8.52, 8.28], [5.61, 10.45, 8.65], [11.72, 11.21, 5.71], [12.94, 0.89, 4.14], [11.65, 10.5, 11.92]]}}, "density": {"method": "The volume that VASP's r²SCAN+rVV10 gave after the learned potential's quench.", "known_error": "It was about 4% under the measured density in 32 chalcogenide glasses and films.", "g_per_cm3": 4.08}, "thermal_conductivity": {"method": "Calculated by the harmonic theory of Allen and Feldman, in r²SCAN+rVV10 without spin, by our plane-wave PAW DFT code. That relaxed the cell's atoms again at its volume, to 0.003 eV/Å, and found its force constants by perturbation theory, at 300 eV and Γ. They were interpolated to 4×4×4 wavevectors. The long-ranged forces of the Born charges are left out in this cell, where the filled and empty levels at that k-point, which may be a defect's, lie within 0.5 eV, and the levels there are smeared by 0.05 eV. A mode's diffusivity sums its couplings to the others by the heat flux, and we gave that sum's delta function a Gaussian's standard deviation of 0.49 meV, which is four spacings of the lower half of the modes. The modes have Bose–Einstein statistics, and the structure is frozen at every temperature. Anharmonicity, the long free paths of sound waves, any electrons' heat and a film's interfaces are left out.", "known_error": "It usually reads low, and it failed its check on changes. For about 35 chalcogenide glasses and films at room temperature, it gave a median of about 0.75 of the measured value, and 0.6 to 1.15 for eight in ten. Most bulk selenides read about 0.7, as did Ge₂Sb₂Te₅, the best-measured film, while one laboratory's films and two Te-rich glasses mostly read high. It followed the changes among bulk Ge–Ga–Se glasses, but among like tellurides it did worse than assuming none. Other temperatures are unchecked, and many such glasses soften or crystallise below 600 K.", "at_300_k_w_per_m_k": 0.164, "along_x_y_and_z_at_300_k_w_per_m_k": [0.129, 0.2, 0.164], "by_temperature_w_per_m_k": {"100 K": 0.143, "150 K": 0.154, "200 K": 0.159, "250 K": 0.162, "300 K": 0.164, "400 K": 0.166, "500 K": 0.167, "600 K": 0.167}}, "run_times": ["r²SCAN+rVV10 relaxation, perturbation theory and Allen–Feldman sums in our DFT code (100 atoms): 818 s on 16 vCPUs (AMD EPYC)."]}